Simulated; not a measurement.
{"formula": "TiNbCu2Si4", "space_group": "P4mm", "property": "plasma frequency and Fermi velocity", "method": {"name": "r²SCAN", "program": "The DFT code and BoltzTraP2 26.3.1", "known_error": "In our tests on 28 metals, its plasma frequencies missed the measured ones by 13% in the median and were mostly too high, most of all in the magnets Fe and FeSn, at 1.7 and 2.6 times the measured."}, "notes": ["BoltzTraP2 interpolated the bands from 1140 irreducible k-points. The sums over the Fermi surface are at 300 K, without spin–orbit coupling. The plasma frequency is Drude's, unscreened. All electrons are taken to have one mean free path λ, which isn't calculated. Correlations that make electrons heavier are left out."], "values": {"plasma_frequency_eV": 2.87, "rms_fermi_velocity_1e5_m_per_s": 4.88, "resistivity_times_mean_free_path_1e-16_ohm_m2": 30.4, "lowest_plasma_frequency_eV": 1.45, "highest_plasma_frequency_eV": 3.36, "resistivity_times_mean_free_path_along_best_axis_1e-16_ohm_m2": 22.3, "resistivity_times_mean_free_path_along_worst_axis_1e-16_ohm_m2": 108}, "structure": {"cell": {"a": 3.564, "c": 8.679}, "sites": [["Ti", "1a", 0, 0, 0], ["Nb", "1b", 0.5, 0.5, 0.4565], ["Cu", "2c", 0.5, 0, 0.7366], ["Si", "1a", 0, 0, 0.5528], ["Si", "1b", 0.5, 0.5, 0.9217], ["Si", "2c", 0.5, 0, 0.2257]], "relaxed_in": "r²SCAN", "starting_structure": "a calculated one from the Open Quantum Materials Database"}, "ground_state": {"method": "r²SCAN", "program": "dft", "energy_above_hull_meV_per_atom": 0, "magnetic_order": "none"}, "notes_on_the_results": {"notes": ["The plasma frequency is 3.36 eV in the ab plane and 1.45 along c, with a root mean square of 2.87. On their own k-mesh, these sums have 0.18 states per eV and atom at the Fermi level.", "The resistivity times λ is 22.3 × 10⁻¹⁶ Ω m² in the ab plane and 108 along c, with a harmonic mean of 30.4."]}, "run_times": {"this_property": ["r²SCAN single point with band energies, 2 runs (8 atoms, 384 k-points): 21 s (bands at 75 k-points) and 28 s (bands at 192 k-points) on 4 vCPUs.", "r²SCAN single point with band energies, 3 runs (8 atoms, 384 k-points): from 8 s (bands at 320 k-points) to 15 s (bands at 440 k-points) on 16 vCPUs (AMD EPYC), summing to 35 s.", "BoltzTraP2, band interpolation and Boltzmann transport, 4 runs (8 atoms, 4 bands): from 3 s (75 irreducible k-points) to 8 s (1,140 irreducible k-points) on 4 vCPUs (AMD EPYC), summing to 18 s.", "r²SCAN single point with band energies, 2 runs (8 atoms, 384 k-points): 14 s (bands at 320 k-points) and 20 s (bands at 1,140 k-points) on 16 vCPUs (AMD EPYC).", "Together these used 23 vCPU-minutes."]}}